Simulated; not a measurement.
{"formula": "PbC12N4H10Cl2", "space_group": "P-1", "property": "electric field gradients and quadrupole couplings", "method": {"name": "r²SCAN+rVV10", "program": "dft", "known_error": "In our tests on 74 crystals, 83 quadrupole couplings of various elements lay typically 10% from the measured ones, and within 25% four times in five, though small ones can be far off."}, "notes": ["The gradients are for atoms at rest. Vzz is the tensor's principal value of largest size. A coupling is the size of eQVzz/h, for the isotope's tabulated quadrupole moment Q (Stone, IAEA, INDC(NDS)-0833, 2021). A site's number counts its element's sites in the structure's order.", "Spin–orbit coupling is left out, which can move the gradients at and beside Pb. In our tests it moved some heavy elements' by next to nothing, and Bi's in Bi₂Se₃ by over half.", "We haven't compared a gradient at Pb with measurement, so the known error doesn't cover it.", "Our tests had no ²H, and no ¹⁴N in a molecule. Where water or a CH₃, NH₃ or NH₄ group turns, a measured coupling is an average, and can be far smaller.", "The remaining notes are on the crystal's structure and ground state.", "Without spin–orbit coupling, the gap in r²SCAN+rVV10 of a halide of Tl or Pb is typically about 10% too narrow."], "caution": "Some of these results are doubtful; see the notes after them.", "structure": {"cell": {"a": 4.014, "b": 8.847, "c": 10.913, "alpha": 110.56, "beta": 94.69, "gamma": 90.06}, "sites": [["Pb", "1a", 0, 0, 0], ["C", "2i", 0.0352, 0.4098, 0.803], ["C", "2i", 0.0889, 0.3062, 0.8722], ["C", "2i", 0.1731, 0.6421, 0.3138], ["C", "2i", 0.243, 0.5303, 0.383], ["C", "2i", 0.2426, 0.8948, 0.2823], ["C", "2i", 0.312, 0.7992, 0.3574], ["N", "2i", 0.0476, 0.8429, 0.1688], ["N", "2i", 0.4836, 0.5612, 0.4743], ["H", "2i", 0.0927, 0.4183, 0.3524], ["H", "2i", 0.1519, 0.5298, 0.8387], ["H", "2i", 0.2478, 0.3424, 0.964], ["H", "2i", 0.3485, 0.0167, 0.3112], ["H", "2i", 0.475, 0.8431, 0.4476], ["Cl", "2i", 0.4677, 0.7859, 0.8453]], "relaxed_in": "r²SCAN+rVV10", "starting_structure": "a measured one from the Crystallography Open Database"}, "values": {"sites": {"Pb": {"Vzz_1e21_V_per_m2": -1.33, "asymmetry": 0.97}, "C1": {"Vzz_1e21_V_per_m2": 3.26, "asymmetry": 0.08}, "C2": {"Vzz_1e21_V_per_m2": 3.07, "asymmetry": 0.7}, "C3": {"Vzz_1e21_V_per_m2": 3.54, "asymmetry": 0.22}, "C4": {"Vzz_1e21_V_per_m2": 3.76, "asymmetry": 0.13}, "C5": {"Vzz_1e21_V_per_m2": 3.03, "asymmetry": 0.75}, "C6": {"Vzz_1e21_V_per_m2": 3.01, "asymmetry": 0.08}, "N1": {"Vzz_1e21_V_per_m2": -8.14, "asymmetry": 0.26, "isotope": "14N", "quadrupole_coupling_size_MHz": 4.02, "highest_NQR_line_MHz": 3.28}, "N2": {"Vzz_1e21_V_per_m2": -10.4, "asymmetry": 0.04, "isotope": "14N", "quadrupole_coupling_size_MHz": 5.15, "highest_NQR_line_MHz": 3.91}, "H1": {"Vzz_1e21_V_per_m2": 2.65, "asymmetry": 0.06, "isotope": "2H", "quadrupole_coupling_size_MHz": 0.183, "highest_NQR_line_MHz": 0.14}, "H2": {"Vzz_1e21_V_per_m2": 2.73, "asymmetry": 0.07, "isotope": "2H", "quadrupole_coupling_size_MHz": 0.189, "highest_NQR_line_MHz": 0.145}, "H3": {"Vzz_1e21_V_per_m2": 2.72, "asymmetry": 0.08, "isotope": "2H", "quadrupole_coupling_size_MHz": 0.188, "highest_NQR_line_MHz": 0.145}, "H4": {"Vzz_1e21_V_per_m2": 2.73, "asymmetry": 0.08, "isotope": "2H", "quadrupole_coupling_size_MHz": 0.189, "highest_NQR_line_MHz": 0.145}, "H5": {"Vzz_1e21_V_per_m2": 2.89, "asymmetry": 0.05, "isotope": "2H", "quadrupole_coupling_size_MHz": 0.2, "highest_NQR_line_MHz": 0.152}, "Cl": {"Vzz_1e21_V_per_m2": -3.98, "asymmetry": 0.24, "Vzz_axis": "at 50° to the line to its nearest atom, an H", "isotope": "35Cl", "quadrupole_coupling_size_MHz": 7.86, "highest_NQR_line_MHz": 3.97}}}, "ground_state": {"method": "r²SCAN+rVV10", "program": "dft", "energy_above_hull_meV_per_atom": 258, "magnetic_order": "none"}, "notes_on_the_results": {"notes": ["By Löwdin's projections, Cl's p orbital along the axis of Vzz holds 1.93 electrons, and the two across it 1.81 each on average. These counts move charge from anions to cations, so they compare only between sites with like neighbours, and to about 0.03 electron. In our tests an imbalance of under 0.2 electron followed the gradient poorly.", "Where the asymmetry is near 1, Vzz's sign and axis say little."]}, "run_times": {"this_property": ["r²SCAN+rVV10 single point with electric field gradients (29 atoms, 120 k-points): 18 s on 16 vCPUs (AMD EPYC).", "r²SCAN+rVV10 single point (29 atoms, 120 k-points): 21 s on 16 vCPUs (AMD EPYC).", "Together these used 10 vCPU-minutes."]}}